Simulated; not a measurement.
{"formula": "Ca2ScGaTe5", "space_group": "Cmc2_1", "property": "refractive index and optical absorption", "method": {"name": "r²SCAN+rVV10 by independent particles, moved to HSE06's gap, without excitons, local fields, phonons or spin–orbit coupling", "program": "dft", "known_error": "In our tests on 54 crystals with direct gaps over 1.2 eV, it missed the refractive index measured below the gap by 3% on average, while Abbe numbers were about a quarter too high, and absorption near the edge was often only half the measured."}, "notes": ["If p, d or f levels of Te form a band edge, spin–orbit coupling mixes them, which can shrink the spread between polarisations.", "The onsets share the error of HSE06's gap. In our tests on 150 semiconductors to which it gave 1 to 4 eV, HSE06 missed the measured gap by 0.3 eV on average, and was up to about 1 eV too narrow in ionic ones.", "The remaining notes are on the crystal's structure and ground state.", "Without spin–orbit coupling, a narrow gap in r²SCAN+rVV10 of a compound of Sb, Te, Hg or Tl can be too wide as well as too narrow.", "With spin–orbit coupling a gap in r²SCAN+rVV10 is usually too narrow, so it needn't be nearer the real one than the gap without."], "caution": "Some of these results are doubtful; see the notes after them.", "structure": {"cell": {"a": 4.19, "b": 19.127, "c": 13.39}, "sites": [["Ca", "4a", 0, 0.119, 0], ["Ca", "4a", 0, 0.1279, 0.3561], ["Sc", "4a", 0, 0.2056, 0.6529], ["Ga", "4a", 0, 0.4397, 0.2441], ["Te", "4a", 0, 0.0466, 0.6273], ["Te", "4a", 0, 0.2903, 0.004], ["Te", "4a", 0, 0.3091, 0.3107], ["Te", "4a", 0, 0.3553, 0.6746], ["Te", "4a", 0, 0.4971, 0.9115]], "relaxed_in": "r²SCAN+rVV10", "starting_structure": "a calculated one from the Alexandria database"}, "values": {"refractive_index_at_long_wavelengths": 3.0, "electronic_permittivity": 8.97, "refractive_index_at_589_nm": 3.41, "refractive_index_at_589_nm_by_polarisation": {"along a": 3.4, "along b": 3.35, "along c": 3.49}, "birefringence_at_long_wavelengths": 0.173, "birefringence_at_589_nm": 0.131, "abbe_number": null, "onset_of_direct_absorption_at_1_per_μm_eV": 1.41, "onset_above_band_gap_eV": 0.12, "onset_of_direct_absorption_at_10_per_μm_eV": 2.49, "direct_absorption_at_589_nm_per_μm": 7.0, "efficiency_of_an_ideal_solar_cell_0.5_μm_thick_by_direct_absorption_percent": 28.4}, "ground_state": {"method": "r²SCAN+rVV10", "program": "dft", "energy_above_hull_meV_per_atom": 53, "magnetic_order": "none"}, "notes_on_the_results": {"notes": ["Every transition is moved up by 0.35 eV, which makes the least direct gap 1.37 eV, as in HSE06. The band gap in HSE06 is 1.29 eV, and without phonons nothing is absorbed between the two.", "The transition across r²SCAN+rVV10's least direct gap, at Γ, is allowed: its Kane energy 2|p|²/m is 1.61 eV, as a mean over polarisations (1.1 along a, 0.00 along b and 3.8 along c). That is summed over the 2 transitions within about 0.03 eV of the lowest.", "Some polarisation reaches 1 per μm at 1.38 eV, and at 1.70 eV all of them do, a spread of 0.32 eV. By axis, it is first reached at 1.43 eV along a, 1.70 eV along b and 1.38 eV along c.", "Up to 8 eV, the mean ε₂, smoothed by 0.1 eV, has peaks of 9.5 at 3.1 eV and 13 at 5.0 eV.", "Light of 589 nm lies above the direct gap, so the index there is the real part of a complex one, which we haven't tested and which can change fast with the wavelength. The mean index rises by 0.4259 from 656 to 486 nm, for an Abbe number of 5.7, which doesn't count, since the crystal absorbs at or near those wavelengths.", "Sunlight (AM1.5G) offers 36.0 mA/cm² above the band gap of 1.29 eV, of which a film 500 nm thick on a mirror, with no reflection at its front, absorbs 31.0 by direct transitions. With only the radiative loss of a perfect absorber with that gap, a film's efficiency would be 28.4%.", "Spin–orbit coupling, which is left out, narrows the least direct gap by 0.26 eV, and may move the onsets by as much. The absorption at 589 nm could then be much stronger."]}, "run_times": {"this_property": ["HSE06 single point with band energies (18 atoms, 40 k-points, bands at 2 k-points): 38 s on 32 vCPUs (AMD EPYC).", "r²SCAN+rVV10 single point with independent-particle optics (18 atoms, 81 k-points, 248 bands, k·p interpolation between the k-points): 64 s on 16 vCPUs (AMD EPYC).", "r²SCAN+rVV10 single point with independent-particle optics (18 atoms, 81 k-points, 1 k-point for the optics, 59 empty bands): 54 s on 16 vCPUs (Intel Xeon).", "Together these used 52 vCPU-minutes."]}}